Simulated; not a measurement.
{"film": "NiSi2", "face": "NiSi₂(111)", "precursor": "Ni(CH2CHCH2)2", "co_reactants": ["SiH4"], "about": "A calculated cycle of thermal atomic layer deposition (ALD), in growth on one face of the film itself, so it says nothing of nucleation on another material. Its values are calculated, and use a measurement only where they say so. The precursor and the process may never have been tried, and volatility wasn't calculated. * marks an adsorbed species, (g) a gas and (s) a solid. Formulas show which atoms are joined, and no multiple bonds.", "caveat": "In rev-vdW-DF2's tests of this slab with Cl, CO and an adatom, a finer k-mesh than the energies' moved an energy of adsorption by up to 0.02 eV (2.5%), a wider cell (where the site was the same) by 0.009 eV (1.1%), and more held layers by 0.01 eV (1.2%), where the percentages are of those energies' mean size.", "series": ["Thermal ALD on NiSi₂(111) with SiH4, in which the metal's precursor changes", "Thermal ALD on NiSi₂(111) from Ni(CH2CHCH2)2, in which the co-reactant changes", "Thermal ALD from Ni(CH2CHCH2)2 and SiH4, in which the film or its face changes"], "conditions": "Ni(CH2CHCH2)2 at 10 Pa for 2 s, then SiH4 at 100 Pa for 10 s, each followed by 5 s in vacuum.", "method": {"slab": "The slab was cut from the crystal at rev-vdW-DF2's lattice (a = 5.437 Å), and is 10.9 Å thick, with its lowest 50% of atoms held and Si outermost. In rev-vdW-DF2 it had the lowest surface energy of 18 endings of 9 low-index faces that aren't polar, each in its smallest cell, at chemical potentials midway between those of the film's equilibria with its two neighbouring solids.", "dft": "Plane-wave PAW DFT in our DFT code. Each adsorbed fragment and each step was calculated alone on a slab about 11 to 14 Å wide. Learned potentials proposed poses and paths, and rev-vdW-DF2 gave the structures and the adsorbates' harmonic vibrations. r²SCAN+rVV10, optB88-vdW and RPBE are single points on those. optB88-vdW is close kin to rev-vdW-DF2, so their agreement shows little. RPBE has no dispersion, and can leave a molecule unbound on those structures, which acts as a false barrier to its landing, so its kinetics means little for bulky precursors.", "network": "The steps were listed by rule: the loss of each ligand, the scissions of small fragments, chosen transfers of H and of ligands, and the ways to volatile products. A step outside that list may be faster. A metal complex or silane that any of our cycles doses is taken only in the pose in which it lands, even where a step makes it on the face. Some have a form that is lower by 0.2 to about 2 eV, so such a step can be far too slow. A larger ligand breaks down only by the one or two routes that a rough search with the learned potential PET-MAD found easiest, and takes H in one order. That choice matters: for one Ru precursor, adding other cycles' carbon fragments cut the growth 7 to 600 times, and the precursor's own deposition thousands of times.", "rates": "Harmonic transition-state theory, on the adsorbates' own modes less a saddle's lowest, with those under 50 cm⁻¹ raised to that, and ideal gases with their full entropy. There's no tunnelling, and equivalent paths count once. Diffusion and a molecule's landing in its adsorbed state are assumed to have no barrier. An atom joins or leaves a solid, with no barrier, as a bare adatom. On a flat face a lone one usually lies well above the solid, so the last ligand may leave more easily at a real step or island. A metal atom can also do so with one of the face's O, as at a kink, and in a further run with one halogen. Either can give etching, which may or may not be real. Where DFT's layers of a compound film's own elements, or of Al or Zn, gather into islands, atoms also pass straight between those and the solids, which can speed etching as well as growth, though a step's values are a lone adatom's. Other atoms first have to leave theirs.", "simulation": "Our own mean-field rate equations, with 15 sites a nm² and nothing fitted to measurements, ran from the clean face for up to 100 cycles. Residues can go on building up for thousands, so even a growth that isn't marked as still changing may later fall, or stop. By-products never return, one with a metal, Si or B but no C or H leaves no faster than its vapour pressure in that functional allows (where it isn't also a reactant, and the calculated solids and 100 Pa of O2 can make it up; RPBE's is often many powers of ten above the others', and can give false etching), and the face keeps its structure. In a cycle, residues stay on top and block the face, and a solid that their chemical potentials favour is only noted. The precursor was also run by itself, on the steps that all its cycles on this face share, and once more with its metal's carbides, nitrides, oxides and phosphides free to grow and one atomic layer of the film within reach. Any carbon of its own can also become graphite, with no barrier, in a third such run, and in no other. In those three its own O, and its N except on a nitride, are crowded as its other fragments are. No other solid has a surface of its own, so the model can miss the growth of an oxide that ends a real window. The cycles ended sooner only where they repeated exactly, or were very slow to integrate. Any others are marked as still changing if their deposit varied by over 5% plus 0.005 atoms a nm² in the last 30, unless they swing. A swing's mean can depend on the time steps. The metal and each calculated compound of the film's two elements can grow, with no barrier to nucleation or to mixing, though a bare metal atom reaches a compound only through its pure solid, and one atomic layer of the earlier film can react in each cycle, or in the whole of a reactant's run by itself. Many windows rest on that depth. Si or B that nothing takes up stays adsorbed, so its dose limits itself by assumption. Bare foreign adatoms that are under 1e-20 a site name no solid, unless the face also holds islands of them, or bare carbon chains.", "crowding": "A fragment's binding weakens as in DFT's layers of it, or of one with the same two or more atoms other than H, and steeply beyond the densest, which a small cell can make too sharp for a large ligand. Any other, and NH3, is raised by the layer's spreading pressure times its van der Waals footprint, and if it's volatile by at most its binding. Any attraction in DFT's layers is left out, unless single atoms gather into islands. A gas with a calculated vapour pressure counts as volatile above 1e-4 Pa, a sharp switch that can itself start or stop the growth. Only this cycle's own layers lend their curves, so another cycle on this face may crowd the same fragment differently. A molecule that may lie on top of the layer takes almost no room, so one that evaporates slowly can pile up past a layer. A metal complex's saddle is raised as its reactants are, and any other by the mean of its two sides. There are no hydrogen bonds between unlike species, so NH3 and H2O are hindered too much. In 5678 of our rev-vdW-DF2 calculations of a fragment or a saddle in a layer of another, made after this rule was chosen, the mean rise was 0.52 eV, and 0.80 eV by this rule, whose mean error was 0.50 eV (77% of the rises' mean size). 40% of those layers were of O, CO, Cl or F, and 75% on pure metals. A full layer can jam, since a step's products need their whole size in it, which can give a false lack of growth. Growth can be very sensitive to those sizes: making one residue 7% smaller cut one cycle's a hundredfold, and giving fragments that differ only in H their own sizes, in place of one, moved some onsets by over 200 K, in several functionals alike. The model also assumes that H crowds only H, that bare metal atoms crowd only each other, that a co-reactant's own O, N, halogen, Si, B, Al or Zn species crowd only each other (but for O beside a halide or oxide precursor), and that all the rest crowd each other. In DFT's layers those groups do crowd each other. The assumption stands in for a real layer's defects and for reactions on top of it, so the groups' amounts can add up to more than a real face holds. One further run has a single group. Where a layer was calculated in two cells, and its lone fragment binds more strongly in the wider one than in the narrower, that gain is left out, as is any smaller repulsion."}, "checks_against_measurements": ["This model missed our pass mark against published processes (70% of each outcome right, and temperatures within 50 K, better than guessing their median and 75% in order). So did an earlier version, whose cases guided its changes. It ran at its own doses, on flat faces, and is fitted to no case, but wasn't built blind to any. Growth counted, self-limited or not, at any temperature that the paper tried, unless one foreign solid stayed favoured. The figures are rev-vdW-DF2's. Its new cases are too few for a pass. Of 6 processes that grew the metal, it grew it in 3, but all of those are just old cases with one more dose. In 6 that grew an oxide or a nitride, it grew no metal, but nothing else either. For 7 precursors, its temperatures of decomposition were a mean 219 K from the published ones (42% of the absolute temperature; +162 K with its sign), or 120 K (23%; +40 K) if their carbon can become graphite, against 85 K for guessing their median. Many of the published ones are only upper bounds, and one is disputed. On the old cases, which are no test of the changes, it grew the metal in 19 of the 24 that did (RPBE in 4, and rev-vdW-DF2 in 2 if every adsorbate crowds every other), and wrongly in 3 of the 11 that didn't. It was off by 78 K (16%; +58 K) in 18 lowest reported temperatures of growth, against 47 K for guessing, and by 267 K (50%; +255 K) in 8 of decomposition, or 126 K (24%; +37 K) with graphite, against 86 K. Temperatures outside 50 to 650 °C count as those ends, and without graphite 9 of the 15 precursors didn't decompose below 650 °C. Most of the processes that grew the metal burn the ligands of Ru, Rh or Ir, and none confirms the model's growth from a chloride, or of a silicide or an aluminide.", "Against the tabulated enthalpies of 26 whole reactions of 12 precursors (halides, carbonyls and RuO₄), for each molecule of precursor, the mean absolute error was 1.57 eV (47% of the mean size) in rev-vdW-DF2, 1.59 (47%) in r²SCAN+rVV10, 1.94 (57%) in optB88-vdW and 1.76 (52%) in RPBE. Every one was too far uphill in every method, so the methods' spread doesn't show this error. VASP repeated three of them in all but RPBE, and was a further 0.05 to 0.36 eV uphill (2% to 13% of the error). In rev-vdW-DF2, 93 differences between them of over 0.3 eV (5.1 on average) were 15% off, and 95% had the right sign. So rev-vdW-DF2 missed our pass mark (0.5 eV and 15%). For 3 that burn two precursors' ligands, the mean absolute error was 5.53 eV (8.9% of the mean size) in rev-vdW-DF2, 4.46 (7.1%) in r²SCAN+rVV10, 5.67 (9.1%) in optB88-vdW and 4.88 (7.8%) in RPBE. So rev-vdW-DF2 missed our pass mark (the same).", "Against 15 barriers of small molecules on Ru, Rh, Ir and NiAl, derived from measurements (three are those of functionals that match molecular beams, one of them RPBE), the mean absolute error was 0.41 eV (46% of the mean size) in rev-vdW-DF2, 0.50 (55%) in r²SCAN+rVV10, 0.35 (39%) in optB88-vdW and 0.16 (18%) in RPBE. On average rev-vdW-DF2 put the 7 from the gas 0.56 eV (77%) too low, the 5 splittings on the surface 0.29 eV (31%) too low and the 3 recombinations 0.28 eV (22%) too high. In rev-vdW-DF2, 29 differences between them of over 0.2 eV (0.87 on average) were 58% off, and 86% had the right sign. So rev-vdW-DF2 missed our pass mark (0.2 eV and 25%, with differences under 50% off and 85% right in sign). RPBE met it. Trends between faces are barely tested. No measured case had a halogen, a precursor or a large ligand, or was on Mo or a silicide.", "Against 9 binding energies of H, O and small molecules on Ru, Rh and Ir, derived from measurements, the mean absolute error was 0.33 eV (29% of the mean size) in rev-vdW-DF2, 0.49 (43%) in r²SCAN+rVV10, 0.33 (29%) in optB88-vdW and 0.29 (25%) in RPBE. In rev-vdW-DF2, all of them were too strong. RPBE's error is mostly that of NH₃ and two alkanes, which it binds too weakly or not at all. In rev-vdW-DF2, 7 differences between them of over 0.2 eV (0.61 on average) were 25% off, and 100% had the right sign. So rev-vdW-DF2 missed our pass mark (0.2 eV and 25%, with differences under 50% off and 85% right in sign). Trends between faces are barely tested. No measured case had a halogen, a precursor or a large ligand, or was on Mo or a compound."], "this_network": {"fragments": 40, "steps": {"with a saddle": 56, "with no saddle on their lowest proposed path": 3}, "layers": 11}, "how_steps_are_given": "Each functional's list is the reaction energy and the barrier (electronic, in eV), and log10 of the rate constant per second at 200, 300 and 400 °C. All are for the bare face, and count from reactants that lie apart, so crowding changes them. A rate is the constant times each reactant's coverage, and a landing's is for one site at its dose's pressure. The bonds and the prefactor are rev-vdW-DF2's, and the prefactor goes with the electronic barrier at 300 °C. The lists of fastest steps rank only scissions, chosen transfers and desorption, and not additions or most other reverse steps, which may be faster.", "cycle": {"simulation": "rev-vdW-DF2's at 225 °C", "outcome": "self-limited growth, off the film's composition, with solid C favoured", "its last cycle's balance for each Ni atom, to two figures, without traces but with side reactions, which an endless supply of gas can make huge": "Ni(CH2CHCH2)2(g) + 0.34 SiH4(g) → 0.011 Ni31Si12(s) + 0.21 Ni3Si(s) + 1.6 CH3CHCH2(g) + 0.36 CH2CCH2(g)", "route": "One closed route along that cycle's net flows, for one unit of Ni3Si. Others run beside it, so its net reaction needn't be the balance.", "net": {"reaction": "3 Ni(CH2CHCH2)2(g) + SiH4(g) → Ni3Si(s) + 5 CH3CHCH2(g) + CH2CCH2(g)", "electronic energy, and free energy at 200, 300 and 400 °C with each gas at 1 bar, in eV": {"rev-vdW-DF2": [-5.09, -6.67, -7.05, -7.43], "r²SCAN+rVV10": [-5.13, -6.71, -7.09, -7.47], "optB88-vdW": [-4.89, -6.47, -6.85, -7.23], "RPBE": [-4.96, -6.54, -6.93, -7.3]}, "agreement": "The functionals agree on the sign at 300 °C, where they differ by up to 0.24 eV, or 3% of its mean size.", "by_other_methods": {"about": "Enthalpy at 298 K, partly from measurement. The gases and the solid's free atoms are in each method, in Gaussians, with rev-vdW-DF2's vibrations. The atoms condense by their elements' measured enthalpies of sublimation (CRC Handbook, 2000), and a compound forms from its elements in rev-vdW-DF2. It has no spin–orbit coupling, whose lowering of a heavy atom would put deposition further downhill. No rate or simulation uses it. Against the tabulated enthalpies of 12 reductions of gaseous halides and oxides by H₂, the mean absolute error was 0.46 eV (20% of the mean size) in ωB97M-V, 0.55 (23%) in ωB97M(2) and 0.35 (15%) in CCSD(T). So ωB97M-V missed our pass mark (0.5 eV and 15%). On the 26 reactions by which the slabs' methods were checked, the mean absolute error was 0.72 eV (21% of the mean size) in ωB97M-V, 0.85 (25%) in ωB97M(2) and 0.32 (9.4%) in CCSD(T). On the 3 that burn ligands, the mean absolute error was 1.68 eV (2.7% of the mean size) in ωB97M-V, 1.68 (2.7%) in ωB97M(2) and 0.32 (2.1%) in CCSD(T) (on the 1 that gave a value). No scored case had Rh or Ir. The double hybrid ωB97M(2) can break down on Ni and Co complexes: it gives 4.0 eV for Ni(CO)4 → Ni + 4 CO, over twice CCSD(T)'s 1.9. No scored case had Co.", "enthalpy_at_25_°C_eV": {"CCSD(T)": -4.52, "ωB97M-V": -7.11, "ωB97M(2)": -1.68}}}, "doses": [{"dose": "Ni(CH2CHCH2)2", "sum": "3 Ni(CH2CHCH2)2(g) + Ni* → 4 Ni(CH2CHCH2)* + CH3CHCH2(g) + CH2CCH2(g)", "steps": [{"step": "Ni(CH2CHCH2)2(g) → Ni(CH2CHCH2)2*", "times": "3", "rev-vdW-DF2": [-2.9, 0.0, 3.8, 3.8, 3.8], "r²SCAN+rVV10": [-3.17, 0.0, 3.8, 3.8, 3.8], "optB88-vdW": [-2.99, 0.0, 3.8, 3.8, 3.8], "RPBE": [-1.52, 0.0, 3.8, 3.8, 3.8]}, {"step": "Ni(CH2CHCH2)2* → Ni(CH2CHCH2)* + CH2CHCH2*", "times": "3", "rev-vdW-DF2": [-0.58, 0.17, 11.3, 11.7, 11.9], "r²SCAN+rVV10": [-0.65, 0.15, 11.5, 11.8, 12.1], "optB88-vdW": [-0.49, 0.15, 11.5, 11.8, 12.0], "RPBE": [-0.61, 0.08, 12.3, 12.5, 12.6], "bonds_at_the_saddle": "Ni–C 2.82 Å", "log10_prefactor": 13.1}, {"step": "Ni* + CH2CHCH2* → Ni(CH2CHCH2)*", "rev-vdW-DF2": [-0.27, 0.6, 7.1, 8.3, 9.1], "r²SCAN+rVV10": [-0.3, 0.67, 6.4, 7.7, 8.6], "optB88-vdW": [-0.24, 0.58, 7.4, 8.5, 9.3], "RPBE": [-0.3, 0.52, 8.0, 9.0, 9.7], "bonds_at_the_saddle": "Ni–C 2.02 Å", "log10_prefactor": 13.6}, {"step": "CH2CHCH2* → CH2CCH2* + H*", "rev-vdW-DF2": [0.18, 1.29, 1.3, 3.5, 5.0], "r²SCAN+rVV10": [0.05, 1.21, 2.2, 4.2, 5.6], "optB88-vdW": [0.23, 1.4, 0.1, 2.5, 4.2], "RPBE": [0.29, 1.42, 0.0, 2.4, 4.1], "bonds_at_the_saddle": "C–H 1.73 Å", "log10_prefactor": 14.8}, {"step": "CH2CHCH2* + H* → CH3CHCH2*", "rev-vdW-DF2": [-0.15, 0.72, 6.9, 8.2, 9.1], "r²SCAN+rVV10": [-0.06, 0.79, 6.1, 7.6, 8.6], "optB88-vdW": [-0.13, 0.76, 6.4, 7.8, 8.8], "RPBE": [-0.24, 0.59, 8.2, 9.3, 10.0], "bonds_at_the_saddle": "C–H 1.38 Å", "log10_prefactor": 14.5}, {"step": "CH3CHCH2* → CH3CHCH2(g)", "rev-vdW-DF2": [1.07, 1.07, 7.2, 9.0, 10.3], "r²SCAN+rVV10": [1.23, 1.23, 5.4, 7.6, 9.1], "optB88-vdW": [1.1, 1.1, 6.8, 8.7, 10.1], "RPBE": [0.33, 0.33, 13.0, 13.1, 13.1], "log10_prefactor": 18.4}, {"step": "CH2CCH2* → CH2CCH2(g)", "rev-vdW-DF2": [2.04, 2.04, -2.7, 0.9, 3.5], "r²SCAN+rVV10": [2.32, 2.32, -5.7, -1.5, 1.4], "optB88-vdW": [1.99, 1.99, -2.1, 1.4, 3.9], "RPBE": [1.17, 1.17, 6.5, 8.6, 10.0], "log10_prefactor": 18.9}]}, {"dose": "SiH4", "sum": "4 Ni(CH2CHCH2)* + SiH4(g) → Ni3Si(s) + Ni* + 4 CH3CHCH2(g)", "steps": [{"step": "Ni(CH2CHCH2)* → Ni* + CH2CHCH2*", "times": "4", "rev-vdW-DF2": [0.27, 0.88, 3.4, 5.0, 6.1], "r²SCAN+rVV10": [0.3, 0.98, 2.3, 4.1, 5.4], "optB88-vdW": [0.24, 0.82, 4.0, 5.5, 6.5], "RPBE": [0.3, 0.82, 4.0, 5.5, 6.5], "bonds_at_the_saddle": "Ni–C 2.02 Å", "log10_prefactor": 12.7}, {"step": "SiH4(g) → SiH4*", "rev-vdW-DF2": [-0.21, 0.0, 5.2, 5.1, 5.1], "r²SCAN+rVV10": [-0.2, 0.0, 5.2, 5.1, 5.1], "optB88-vdW": [-0.26, 0.0, 5.2, 5.1, 5.1], "RPBE": [0.09, 0.09, 3.0, 3.4, 3.7]}, {"step": "SiH4* → SiH3* + H*", "rev-vdW-DF2": [-0.73, 0.81, 3.7, 5.1, 6.1], "r²SCAN+rVV10": [-0.96, 0.76, 4.3, 5.5, 6.5], "optB88-vdW": [-0.71, 0.89, 2.9, 4.5, 5.5], "RPBE": [-0.6, 0.96, 2.2, 3.8, 5.0], "bonds_at_the_saddle": "Si–H 1.74 Å", "log10_prefactor": 12.3}, {"step": "SiH3* → SiH2* + H*", "rev-vdW-DF2": [0.04, 0.74, 4.7, 6.0, 6.9], "r²SCAN+rVV10": [-0.04, 0.82, 3.8, 5.2, 6.3], "optB88-vdW": [0.12, 0.84, 3.6, 5.1, 6.1], "RPBE": [0.11, 0.83, 3.7, 5.1, 6.2], "bonds_at_the_saddle": "Si–H 1.59 Å", "log10_prefactor": 12.5}, {"step": "SiH2* → SiH* + H*", "rev-vdW-DF2": [-0.1, 0.39, 9.5, 10.1, 10.5], "r²SCAN+rVV10": [-0.14, 0.42, 9.1, 9.8, 10.3], "optB88-vdW": [-0.12, 0.42, 9.2, 9.9, 10.3], "RPBE": [-0.13, 0.37, 9.7, 10.3, 10.7], "bonds_at_the_saddle": "Si–H 1.98 Å", "log10_prefactor": 13.5}, {"step": "SiH* → Si* + H*", "note": "Its lowest proposed path only rose, with no saddle, so the barrier is a lower bound for that path.", "rev-vdW-DF2": [-0.28, 0.14, 11.8, 12.0, 12.2], "r²SCAN+rVV10": [-0.3, 0.19, 11.3, 11.6, 11.8], "optB88-vdW": [-0.32, 0.14, 11.8, 12.0, 12.2], "RPBE": [-0.33, 0.14, 11.8, 12.0, 12.1], "log10_prefactor": 13.2}, {"step": "CH2CHCH2* + H* → CH3CHCH2*", "times": "4", "values": "as above"}, {"step": "CH3CHCH2* → CH3CHCH2(g)", "times": "4", "values": "as above"}, {"step": "Ni* → Ni(s)", "times": "3", "reaction_energy_eV": {"rev-vdW-DF2": 0.28, "r²SCAN+rVV10": 0.28, "optB88-vdW": 0.23, "RPBE": 0.4}}, {"step": "3 Ni(s) + Si* → Ni3Si(s)", "reaction_energy_eV": {"rev-vdW-DF2": -1.89, "r²SCAN+rVV10": -1.98, "optB88-vdW": -1.65, "RPBE": -1.73}}]}]}, "competing_reactions": {"fastest_steps_of_each_reactant_and_ligand": {"Ni(CH2CHCH2)2*": [{"step": "Ni(CH2CHCH2)2* → Ni(CH2CHCH2)* + CH2CHCH2*", "values": "as above"}, {"step": "Ni(CH2CHCH2)2* + H* → Ni(CH2CHCH2)* + CH3CHCH2*", "note": "Its top is the highest of several saddles.", "rev-vdW-DF2": [-0.73, 0.65, 6.2, 7.5, 8.5], "r²SCAN+rVV10": [-0.71, 0.81, 4.5, 6.2, 7.3], "optB88-vdW": [-0.62, 0.68, 5.9, 7.3, 8.3], "RPBE": [-0.85, 0.54, 7.4, 8.5, 9.3], "bonds_at_the_saddle": "Ni–C 2.75 Å, C–H 1.10 Å", "log10_prefactor": 13.3}, {"step": "Ni(CH2CHCH2)2* → Ni(CH2CHCH2)(CH2CHCH)* + H*", "rev-vdW-DF2": [0.16, 1.34, 0.5, 2.6, 4.2], "r²SCAN+rVV10": [-0.01, 1.38, 0.0, 2.3, 3.9], "optB88-vdW": [0.17, 1.38, 0.1, 2.3, 3.9], "RPBE": [0.18, 1.41, -0.3, 2.0, 3.7], "bonds_at_the_saddle": "C–H 1.62 Å", "log10_prefactor": 14.5}, {"step": "Ni(CH2CHCH2)2* → Ni(CH2CHCH2)2(g)", "rev-vdW-DF2": [2.9, 2.9, -12.0, -6.8, -3.1], "r²SCAN+rVV10": [3.17, 3.17, -14.9, -9.2, -5.2], "optB88-vdW": [2.99, 2.99, -12.9, -7.6, -3.8], "RPBE": [1.52, 1.52, 2.7, 5.3, 7.2], "log10_prefactor": 18.7}], "SiH4*": [{"step": "SiH4* → SiH4(g)", "rev-vdW-DF2": [0.21, 0.21, 12.0, 12.1, 12.2], "r²SCAN+rVV10": [0.2, 0.2, 12.0, 12.2, 12.3], "optB88-vdW": [0.26, 0.26, 11.4, 11.7, 11.9], "RPBE": [-0.09, 0.0, 13.0, 13.1, 13.1], "log10_prefactor": 14.0}, {"step": "SiH4* → SiH3* + H*", "values": "as above"}], "CH2CHCH2*": [{"step": "CH2CHCH2* → CH2CCH2* + H*", "values": "as above"}, {"step": "CH2CHCH2* → CH2CHCH* + H*", "rev-vdW-DF2": [0.25, 1.54, -0.6, 2.0, 3.8], "r²SCAN+rVV10": [0.1, 1.57, -0.9, 1.8, 3.6], "optB88-vdW": [0.21, 1.61, -1.3, 1.4, 3.4], "RPBE": [0.17, 1.52, -0.4, 2.2, 4.0], "bonds_at_the_saddle": "C–H 1.41 Å", "log10_prefactor": 15.5}, {"step": "CH2CHCH2* → CH2CH* + CH2*", "rev-vdW-DF2": [0.81, 1.84, -5.0, -1.7, 0.7], "r²SCAN+rVV10": [0.8, 1.83, -4.9, -1.6, 0.8], "optB88-vdW": [0.77, 1.86, -5.1, -1.8, 0.6], "RPBE": [0.71, 1.95, -6.0, -2.5, 0.0], "bonds_at_the_saddle": "C–C 2.54 Å", "log10_prefactor": 14.6}]}, "the_precursor_alone": {"about": "One dose and purge of the precursor on the clean face at 400 °C, in rev-vdW-DF2's simulation.", "gases_given_off_less_taken_up_per_nm2": {"CH2CCH2(g)": 820, "Ni(CH2CHCH2)2(g)": -820, "CH3CHCH2(g)": 820, "H2(g)": 0.18, "C2H2(g)": 0.05, "CH3(g)": 0.023, "C2H4(g)": 0.011}, "left_on_each_nm2": {"Ni*": 16}, "one_of_its_routes": "Ni(CH2CHCH2)2(g) → Ni(s) + CH3CHCH2(g) + CH2CCH2(g)", "steps": [{"step": "Ni(CH2CHCH2)2(g) → Ni(CH2CHCH2)2*", "values": "as above"}, {"step": "Ni(CH2CHCH2)2* → Ni(CH2CHCH2)* + CH2CHCH2*", "values": "as above"}, {"step": "Ni(CH2CHCH2)* → Ni(CH2CCH2)* + H*", "rev-vdW-DF2": [0.79, 1.73, -3.0, -0.1, 2.0], "r²SCAN+rVV10": [0.78, 1.83, -4.1, -1.0, 1.3], "optB88-vdW": [0.77, 1.74, -3.1, -0.1, 2.0], "RPBE": [0.88, 1.71, -2.7, 0.2, 2.2], "bonds_at_the_saddle": "C–H 2.04 Å", "log10_prefactor": 15.2}, {"step": "Ni(CH2CCH2)* → Ni* + CH2CCH2*", "rev-vdW-DF2": [-0.34, 0.27, 9.9, 10.4, 10.8], "r²SCAN+rVV10": [-0.42, 0.31, 9.5, 10.1, 10.5], "optB88-vdW": [-0.3, 0.21, 10.6, 11.0, 11.3], "RPBE": [-0.29, 0.14, 11.4, 11.6, 11.8], "bonds_at_the_saddle": "Ni–C 2.88 Å", "log10_prefactor": 12.8}, {"step": "CH2CHCH2* + H* → CH3CHCH2*", "values": "as above"}, {"step": "CH3CHCH2* → CH3CHCH2(g)", "values": "as above"}, {"step": "CH2CCH2* → CH2CCH2(g)", "values": "as above"}, {"step": "Ni* → Ni(s)", "values": "as above"}]}, "by_thermodynamics": {"about": "Each reactant's most favourable overall reaction by itself or with the film, whatever its rate, among the calculated solids and this network's gases, by rev-vdW-DF2's free energy at 300 °C.", "Ni(CH2CHCH2)2": {"reaction": "7 NiSi2(s) + Ni(CH2CHCH2)2(g) → 8 NiSi(s) + 6 SiC(s) + 5 H2(g)", "electronic energy, and free energy at 200, 300 and 400 °C with each gas at 1 bar, in eV": {"rev-vdW-DF2": [-5.51, -8.08, -8.41, -8.75], "r²SCAN+rVV10": [-5.16, -7.73, -8.06, -8.4], "optB88-vdW": [-6.1, -8.66, -8.99, -9.33], "RPBE": [-2.98, -5.55, -5.88, -6.22]}, "agreement": "The functionals agree on the sign at 300 °C, where they differ by up to 3.11 eV, or 40% of its mean size."}, "SiH4": {"reaction": "SiH4(g) → Si(s) + 2 H2(g)", "electronic energy, and free energy at 200, 300 and 400 °C with each gas at 1 bar, in eV": {"rev-vdW-DF2": [-0.24, -0.74, -0.84, -0.94], "r²SCAN+rVV10": [-0.18, -0.69, -0.78, -0.88], "optB88-vdW": [-0.2, -0.7, -0.8, -0.9], "RPBE": [0.0, -0.51, -0.6, -0.7]}, "agreement": "The functionals agree on the sign at 300 °C, where they differ by up to 0.24 eV, or 32% of its mean size."}}, "decomposition_in_the_gas": {"method": "Single points in Gaussian bases in our DFT code, on PBE0-D3(BJ) structures, for the single steps that a search with the learned potential OrbMol-v2 found likeliest. Saddles have transition-state theory's rates, and bonds that break without one a ceiling, from rejoining at every collision. The rates are for 10 Pa of the vapour in 100 Pa of N2, and are forward ones alone, so less is lost where the products rejoin. Surfaces, chains and routes of several steps aren't counted, and can be far faster. Against 5 measured rates of silanes' and aluminium alkyls' eliminations at high pressure, the rates were off by a mean factor of 18.1 in ωB97M-V, 19.8 in PBE0-D3(BJ) and 86.0 in r²SCAN-D4. As free-energy barriers, in ωB97M-V, 8 differences between them of over 0.2 eV (0.68 on average) were 29% off, and 100% had the right sign. So ωB97M-V missed our pass mark (tenfold, with differences under 50% off and 85% right in sign). No transition metal's rate was checked, nor the slowing at low pressure. These rates aren't in the simulation.", "Ni(CH2CHCH2)2": {"fastest_at_400_°C": "Ni(CH2CHCH2)2 → Ni + CH2CHCH2CH2CHCH2", "doubts": ["Some of these results are doubtful; see the notes after them."], "log10 of a ceiling on the calculated channels' forward rate per second at 200, 300 and 400 °C": {"ωB97M-V": [-9.1, -4.5, -1.2], "PBE0-D3(BJ)": [-11.0, -6.0, -2.5], "r²SCAN-D4": [-18.6, -11.8, -7.0], "ωB97M(2)": [-25.7, -17.7, -12.1], "CCSD(T)": [-18.4, -12.1, -7.7]}, "notes_on_the_results": {"doubts": ["The fastest channel, Ni(CH2CHCH2)2 → Ni + CH2CHCH2CH2CHCH2, needs a change of spin, so its real rate may be lower by many powers of ten.", "ωB97M-V's energy of Ni(CH2CHCH2)2 → Ni + CH2CHCH2CH2CHCH2 is 84 kJ/mol below CCSD(T)'s 334 (both electronic), so the main value is unsure.", "The energy of Ni(CH2CHCH2)2 → Ni + CH2CHCH2CH2CHCH2 by ωB97M(2) lies 66 kJ/mol outside the other functionals' 250 to 357 (all electronic). Either side may be wrong."]}}, "SiH4": {"fastest_at_400_°C": "SiH4 → SiH2 + H2", "doubts": ["This molecule is one of the check's. At 837 °C and high pressure, ωB97M-V's rate for single molecules is 7.4 times too slow."], "log10 of the calculated channels' forward rate per second at 200, 300 and 400 °C": {"ωB97M-V": [-13.9, -9.4, -6.3], "PBE0-D3(BJ)": [-14.8, -10.2, -6.9], "r²SCAN-D4": [-15.2, -10.5, -7.2], "ωB97M(2)": [-14.9, -10.2, -7.0], "CCSD(T)": [-14.4, -9.8, -6.7]}}}}, "simulated_growth": {"about": "Simulated every 25 °C. Growth is the metal's atoms a nm² in the last cycle, and counts from 0.15. It's unlimited, as in chemical vapour deposition, if it's over 30 or if a dose of the precursor by itself still deposits over a quarter as much after 200 to 1,900 s of it, on the shared steps, which lack any traps or routes that this cycle's add. That deposit may then still be changing, by tenfold or more. What one reactant deposits otherwise is named at about that share, and etching is a net loss of the metal. Such rates assume an endless supply of gas. Self-limited growth needn't be saturated, since the cycle may clear the residues that stop a reactant by itself. A window is where growth is self-limited, the metal's share of the deposit is within 9 at.% of the film's, the precursor doesn't go on depositing with its residues, and no foreign solid is named. One is named only if it's favoured at the end of every dose (in unlimited growth, of the precursor's), among the elements and the incomplete set of compounds, nearly all binary, that were calculated. The face also has to hold over one atom a nm² of each of its foreign elements, even if only in whole ligands, so a solid may be favoured within a window too. Of several, the one that gains most for each of its atoms is named, though another may be more stable. Wherever growth passed those tests as self-limited, up to five cycles were also run with the precursor's dose 100 times as long, and likewise with that of any co-reactant with Al or Zn. The precursor's part of a deposit is its metal, and that co-reactant's is all the rest. Unless that part was then under 4.5 atoms a nm², or under 7.5 times the usual growth, whole runs followed with the dose 10 and 100 times as long, and one that swings gives its mean. A rise from one length to the next is steep if each usual dose's length adds over 0.15 atoms a nm², and over a quarter of the usual growth. Growth doesn't count as self-limited where that part passes 45 atoms a nm² (80 for the precursor on a metal, with a co-reactant of Si or B, or with one of Al or Zn where the precursor alone deposits under 0.15) with or after a steep rise, even if it then levels off. Where the hundredfold dose gave under 45, but over 13.5 and over 22.5 times the usual growth, a dose 1,000 times as long was run too, which counts only if its own rise is steep. All those runs start from the clean face, which a longer dose can poison sooner, so a rise can be missed. The amounts are given up to 400 °C, and not for the further runs. All four functionals put every checked deposition from a halide, a carbonyl or RuO4 too far uphill, by about half of its enthalpy's mean size, so a lack of growth, or etching, may be false even where they agree.", "doubt": "Any metal from the precursor by itself grows at this compound face's rates, though it would soon cover the face, so such growth may be false. The precursor's carbon has no sink in the model's main runs, so any that stays shuts the face, and limits the growth by assumption. A lack of deposition by the precursor alone, or a window's upper end, is therefore no sign that it's stable. In the other limit, if its carbon can also become graphite with no barrier, which may be too easy, the precursor alone first goes on depositing at 250 °C in rev-vdW-DF2. Only bare C atoms and chains become graphite, so any other fragments can jam the face, and delay that by over 100 K. At 225 °C in RPBE, where no growth is given, Ni starts to deposit within 200 more cycles, though perhaps not as the pure film. A functional was run so long at one temperature at most, so growth may start late at others too. Near or below the simulated amounts of Ni* and CH2CHCH2*, DFT's layers rebuild the face or react, so their saturation is unsure, and a real face may go on reacting.", "rev-vdW-DF2": {"outcomes": {"50 to 150 °C": "no growth of NiSi2", "175 °C": "no growth of NiSi2, with solid C favoured", "200 to 250 °C": "self-limited growth, off the film's composition, with solid C favoured", "275 to 650 °C": "unlimited growth, off the film's composition, with solid C favoured"}, "°C": [100, 150, 200, 250, 300, 350, 400], "Ni in a cycle": [0.025, 0.045, 0.34, 1.7, 8.5, 89, 800], "Si in a cycle": [0.012, 0.022, 0.12, 0.53, 1.8, 5.1, 13], "Ni from the precursor alone, with no sink for its carbon": [0.013, 0.018, 0.018, 0.42, 8.0, 89, 800], "Ni from the precursor alone, if its residues can form solids, and its carbon graphite, with no barrier": [0.013, 0.018, 0.018, 0.42, 8.0, 89, 800], "atoms a nm² in a cycle with longer doses of Ni(CH2CHCH2)2": {"225 °C": {"times as long": [1, 10, 100], "Ni": [0.79, 1.1, 6.2], "Si": [0.27, 0.27, 0.27]}, "250 °C": {"times as long": [1, 10, 100], "Ni": [1.7, 4.4, 33], "Si": [0.53, 0.53, 0.53]}}, "still_changing_in_the_last_cycle": "75 to 100 °C", "earlier_cycles_that_did_grow_where_the_last_doesn't,_if_ten_or_more": {"100 °C": 16, "125 °C": 13}, "C left in broken ligands by its first dose": [9.4, 0.98, 3.1, 1.8, 0.13, 0, 0], "at_175_°C_where_the_cycles_give_no_growth": {"left_on_each_nm2": {"Ni*": 13, "Ni(CH2CHCH2)*": 3.1, "CH2CHCH*": 0.36}, "most_limiting_step": "SiH4* → SiH3* + H*, in the dose and purge of SiH4. Its barrier on the bare face is 0.81 eV. Made ten times faster both ways, it raises the growth a few cycles later from 0.12 to 1.2, the most of 9 tried that pile up no residue. Over the last 20 of 200 more cycles the mean growth is 1.2 with that haste, and 0.14 without."}}, "r²SCAN+rVV10": {"outcomes": {"50 to 125 °C": "no growth of NiSi2", "150 to 250 °C": "self-limited growth, off the film's composition", "275 to 650 °C": "unlimited growth, off the film's composition, with solid C favoured"}, "°C": [100, 150, 200, 250, 300, 350, 400], "Ni in a cycle": [0, 0.16, 0.92, 3.9, 9.5, 42, 250], "Si in a cycle": [0, 0.081, 0.39, 1.3, 3.7, 10, 27], "Ni from the precursor alone, with no sink for its carbon": [0, 0.006, 0.017, 0.49, 5.0, 40, 250], "Ni from the precursor alone, if its residues can form solids, and its carbon graphite, with no barrier": [0, 0.006, 0.017, 0.49, 5.0, 40, 250], "atoms a nm² in a cycle with longer doses of Ni(CH2CHCH2)2": {"250 °C": {"times as long": [1, 10, 100], "Ni": [3.9, 7.1, 48], "Si": [1.3, 1.3, 1.3]}}, "still_changing_in_the_last_cycle": "50 and 125 °C", "earlier_cycles_that_did_grow_where_the_last_doesn't,_if_ten_or_more": {"50 °C": 13, "75 °C": 21}, "C left in broken ligands by its first dose": [11, 9.3, 7.3, 0.61, 0.51, 0.8, 0.36], "at_125_°C_where_the_cycles_give_no_growth": {"left_on_each_nm2": {"Ni*": 4.6, "Ni(CH2CHCH2)*": 3.6, "SiCH2CHCH2*": 0.55}, "most_limiting_step": "SiH4* → SiH3* + H*, in the dose and purge of SiH4. Its barrier on the bare face is 0.76 eV. Made ten times faster both ways, it raises the growth a few cycles later from 0.056 to 0.6, the most of 12 tried that pile up no residue. Over the last 20 of 200 more cycles the mean growth is 0.59 with that haste, and 0.063 without."}}, "optB88-vdW": {"outcomes": {"50 to 125 °C": "no growth of NiSi2", "150 to 175 °C": "no growth of NiSi2, with solid C favoured", "200 to 225 °C": "self-limited growth, off the film's composition, with solid C favoured", "250 to 275 °C": "unlimited growth, off the film's composition, with solid C favoured", "300 °C": "growth, off the film's composition; the deposit rises steeply with a longer dose of Ni(CH2CHCH2)2, to several layers", "325 to 650 °C": "unlimited growth, off the film's composition, with solid C favoured"}, "°C": [100, 150, 200, 250, 300, 350, 400], "Ni in a cycle": [0, 0.027, 0.19, 1.4, 8.3, 78, 420], "Si in a cycle": [0, 0.011, 0.07, 0.31, 1.1, 3.2, 8.4], "Ni from the precursor alone, with no sink for its carbon": [0.021, 0.019, 0.015, 0.63, 0.3, 73, 410], "Ni from the precursor alone, if its residues can form solids, and its carbon graphite, with no barrier": [0.021, 0.019, 0.015, 0.63, 0.3, 74, 420], "atoms a nm² in a cycle with longer doses of Ni(CH2CHCH2)2": {"225 °C": {"times as long": [1, 10, 100], "Ni": [0.47, 1.0, 5.9], "Si": [0.15, 0.15, 0.15]}, "300 °C": {"times as long": [1, 10, 100], "Ni": [8.3, 60, 260], "Si": [1.1, 1.1, 1.1]}}, "still_changing_in_the_last_cycle": "100 to 125 °C", "earlier_cycles_that_did_grow_where_the_last_doesn't,_if_ten_or_more": {"125 °C": 11, "150 °C": 16}, "C left in broken ligands by its first dose": [9.4, 9.5, 3.7, 5.2, 6.7, 2.4, 0.13], "at_175_°C_where_the_cycles_give_no_growth": {"left_on_each_nm2": {"Ni*": 9.4, "Ni(CH2CHCH2)*": 2.5, "CH2CHCH*": 1.4}, "most_limiting_step": "SiH4* → SiH3* + H*, in the dose and purge of SiH4. Its barrier on the bare face is 0.89 eV. Made ten times faster both ways, it raises the growth a few cycles later from 0.082 to 0.69, the most of 9 tried that pile up no residue. Over the last 20 of 200 more cycles the mean growth is 0.66 with that haste, and 0.076 without."}}, "RPBE": {"outcomes": {"50 to 100 °C": "no growth of NiSi2", "125 to 225 °C": "no growth of NiSi2, with solid C favoured", "250 to 325 °C": "unlimited growth, off the film's composition, with solid C favoured", "350 to 650 °C": "unlimited growth, off the film's composition"}, "°C": [100, 150, 200, 250, 300, 350, 400], "Ni in a cycle": [0, 0, 0.039, 2.2, 12, 140, 1200], "Si in a cycle": [0, 0, 0, 0, 0, 0, 0.0058], "Ni from the precursor alone, with no sink for its carbon": [0, 0.023, 0.029, 1.4, 12, 140, 1200], "Ni from the precursor alone, if its residues can form solids, and its carbon graphite, with no barrier": [0, 0.023, 0.029, 1.4, 12, 140, 1200], "still_changing_in_the_last_cycle": "125 to 150 and 200 °C", "earlier_cycles_that_did_grow_where_the_last_doesn't,_if_ten_or_more": {"225 °C": 26}, "C left in broken ligands by its first dose": [9.4, 6.4, 1.7, 4.7, 7.1, 8.9, 0], "at_225_°C_where_the_cycles_give_no_growth": {"left_on_each_nm2": {"Ni*": 8.5, "CH2CHCH*": 2.2, "Ni(CH2CHCH2)*": 0.47}, "Ni in a cycle, as the mean of the last 20 of 200 more": 0.76, "most_limiting_step": "Ni(CH2CHCH2)* → Ni(CH2CCH2)* + H*, in the dose and purge of SiH4. Its barrier on the bare face is 1.71 eV. Made ten times faster both ways, it raises the growth a few cycles later from 0.0035 to 1.1, the most of 7 tried that pile up no residue. Over the last 20 of 200 more cycles the mean growth is 2.8 with that haste, and 0.76 without."}}, "rev-vdW-DF2, if every adsorbate crowds every other": {"50 to 150 °C": "no growth of NiSi2", "175 to 200 °C": "no growth of NiSi2, with solid C favoured", "225 to 250 °C": "no growth of NiSi2", "275 to 400 °C": "unlimited growth, off the film's composition, with solid C favoured", "425 to 650 °C": "unlimited growth, off the film's composition"}}, "one_simulated_cycle": {"about": "Cycle 95 of rev-vdW-DF2's simulation at 225 °C, on each nm². Only the largest amounts are given.", "doses": [{"dose": "Ni(CH2CHCH2)2", "gases_given_off_less_taken_up": {"Ni(CH2CHCH2)2(g)": -0.79, "CH3CHCH2(g)": 0.28, "CH2CCH2(g)": 0.28}, "left_after_its_purge": {"Ni*": 16, "Ni(CH2CHCH2)*": 3.6}, "change_in_solids": {"Ni(s)": -0.24, "Ni3Si(s)": 0.062}}, {"dose": "SiH4", "gases_given_off_less_taken_up": {"CH3CHCH2(g)": 1.0, "SiH4(g)": -0.27, "H2(g)": 0.032}, "left_after_its_purge": {"Ni*": 16, "Ni(CH2CHCH2)*": 2.6}, "change_in_solids": {"Ni(s)": 0.27, "Ni3Si(s)": 0.11}}]}, "simulated_window_up_to_400_°C": {"rev-vdW-DF2": "none", "r²SCAN+rVV10": "none", "optB88-vdW": "none", "RPBE": "none", "agreement": "No functional has one.", "rev-vdW-DF2, if every adsorbate crowds every other": "none", "self-limited growth, without the window's other conditions": {"rev-vdW-DF2": "200 to 250 °C", "r²SCAN+rVV10": "150 to 250 °C", "optB88-vdW": "200 to 225 °C", "RPBE": "none"}}}